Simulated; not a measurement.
{"formula": "NaMg2V3O10", "space_group": "P-1", "property": "electronic permittivity and Born charges", "method": {"name": "HSE06 perturbation theory, with the ions held, on the structure from r²SCAN", "program": "dft", "known_error": "In our tests of HSE06 on 19 crystals without moments, the electronic permittivity was typically 2% from the measured one, and at worst 35% too low."}, "notes": ["The indices and the reflectance, at normal incidence, hold well below the gap and above the vibrations, and the polarisability is by Clausius and Mossotti's relation. A single permittivity is a mean over directions, and the single index and the reflectance follow from the mean electronic permittivity. The principal indices are listed lowest first, and the birefringence is their spread.", "Tensors have x along a and y in the plane of a and b, and a Born tensor is that of the atom at its site's listed position, with a row for each direction of the field. An element's sites are numbered in the structure's order.", "The structure's stability wasn't tested in HSE06.", "The remaining notes are on the crystal's structure and ground state.", "In a chromate or an alkali metal's vanadate, the gap in r²SCAN can be too wide, as four were by 15 to 23% in our tests."], "structure": {"cell": {"a": 6.735, "b": 6.76, "c": 9.597, "alpha": 104.83, "beta": 100.33, "gamma": 101.78}, "sites": [["Na", "2i", 0.1447, 0.0206, 0.3678], ["Mg", "2i", 0.2559, 0.4302, 0.7049], ["Mg", "2i", 0.2915, 0.8159, 0.9819], ["V", "2i", 0.2685, 0.3375, 0.0455], ["V", "2i", 0.2729, 0.5727, 0.3861], ["V", "2i", 0.3866, 0.9508, 0.6906], ["O", "2i", 0.0224, 0.2406, 0.0411], ["O", "2i", 0.0582, 0.6345, 0.322], ["O", "2i", 0.2231, 0.3963, 0.4764], ["O", "2i", 0.2267, 0.105, 0.6531], ["O", "2i", 0.2734, 0.7568, 0.7558], ["O", "2i", 0.2871, 0.4964, 0.9333], ["O", "2i", 0.371, 0.1318, 0.9871], ["O", "2i", 0.372, 0.9117, 0.2094], ["O", "2i", 0.4038, 0.481, 0.2429], ["O", "2i", 0.4339, 0.8068, 0.5189]], "relaxed_in": "r²SCAN", "starting_structure": "a measured one from the Crystallography Open Database"}, "values": {"electronic_permittivity": 3.32, "refractive_index": 1.82, "principal_refractive_indices": [1.767, 1.826, 1.871], "birefringence": 0.104, "reflectance_below_the_gap": 0.085, "electronic_polarisability_Å3_per_formula_unit": 20.9, "electronic_permittivity_tensor": [[3.18, -0.08, -0.11], [-0.08, 3.35, 0.04], [-0.11, 0.04, 3.42]], "born_charges_e": [{"site": "Na", "mean": 1.19, "tensor": [[1.34, -0.06, 0.01], [-0.02, 1.28, -0.06], [0.13, -0.1, 0.94]]}, {"site": "Mg1", "mean": 2.61, "tensor": [[2.66, -0.06, -0.01], [-0.2, 2.76, -0.62], [0.18, -0.23, 2.41]]}, {"site": "Mg2", "mean": 2.63, "tensor": [[2.69, -0.13, 0.4], [-0.09, 2.67, 0], [-0.05, -0.14, 2.54]]}, {"site": "V1", "mean": 3.92, "tensor": [[3.75, 0, -0.81], [0.19, 3.79, 0.02], [-0.33, -0.11, 4.22]]}, {"site": "V2", "mean": 3.84, "tensor": [[3.12, -0.44, -0.3], [-0.13, 3.75, 0.18], [-0.32, 0.61, 4.64]]}, {"site": "V3", "mean": 3.85, "tensor": [[3.28, 0.03, -0.2], [-0.42, 4.11, 0.7], [-0.55, 0.12, 4.16]]}, {"site": "O1", "mean": -1.61, "tensor": [[-2.89, -0.83, -0.13], [-0.93, -1.01, -0.1], [0.02, 0, -0.92]]}, {"site": "O2", "mean": -1.53, "tensor": [[-2.44, 0.54, -0.48], [0.52, -1.11, 0.23], [-0.76, 0.2, -1.03]]}, {"site": "O3", "mean": -1.54, "tensor": [[-0.82, 0.06, 0.02], [-0.17, -2.35, 1.0], [0.1, 0.81, -1.46]]}, {"site": "O4", "mean": -1.77, "tensor": [[-1.93, 1.01, -0.16], [1.28, -2.26, 0.33], [-0.2, 0.24, -1.11]]}, {"site": "O5", "mean": -1.84, "tensor": [[-1.11, -0.5, 0.42], [-0.53, -2.81, 0.66], [0.41, 0.68, -1.61]]}, {"site": "O6", "mean": -1.96, "tensor": [[-1.15, -0.38, 0.19], [-0.19, -2.69, 1.11], [0.18, 1.17, -2.04]]}, {"site": "O7", "mean": -1.88, "tensor": [[-2.03, 1.27, 0.44], [1.14, -2.17, -0.59], [0.67, -0.53, -1.43]]}, {"site": "O8", "mean": -1.66, "tensor": [[-1.97, -0.52, -0.8], [-0.6, -1.2, -0.62], [-0.68, -0.35, -1.82]]}, {"site": "O9", "mean": -2.19, "tensor": [[-1.64, 0.08, 0.99], [0.14, -0.87, -0.59], [0.94, -0.67, -4.07]]}, {"site": "O10", "mean": -2.05, "tensor": [[-0.83, -0.05, 0.43], [0, -1.89, -1.65], [0.26, -1.7, -3.43]]}]}, "ground_state": {"method": "r²SCAN", "program": "dft", "energy_above_hull_meV_per_atom": 0, "magnetic_order": "none"}, "run_times": {"this_property": ["HSE06 single point (32 atoms, 8 k-points): 32 s on 16 vCPUs (Intel Xeon).", "HSE06 DFPT permittivity and Born charges with their ground state (32 atoms, 8 k-points, further k-points of its own for the field's response): 3.0 min on 16 vCPUs (Intel Xeon).", "Together these used 56 vCPU-minutes."]}}